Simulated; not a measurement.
{"formula": "SnCl4", "space_group": "P2_1/c", "property": "orbital make-up of the electronic states", "method": {"name": "r²SCAN+rVV10, with Löwdin's projections of the states", "program": "our DFT code", "known_error": "In our tests on 61 crystals, our DFT code and VASP agreed within 0.05 eV on a centre and 1 point on a share nine times in ten, but another choice of orbitals often changes a share by 10 to 60% of itself, and typically moves a centre by 0.1 eV, or by 0.3 for an early metal's d and 0.7 for a metal's p."}, "notes": ["Our DFT code projects the states on free atoms' orbitals, made orthogonal by Löwdin's method, and our own script averages over energy, so counts and shares are approximate.", "A shell's centre is the mean energy of the middle 80% of its filled states, over all its element's atoms, and its marks are the means around their 10% and 90% points. Its count includes its share of the bonds, so a formally empty shell has one too.", "Energies are from the valence-band top, and states are counted down to −17 eV. A shell may have gaps between its marks, so its centre is a mean and needn't be a level. Weight in a distant band can pull a mark far out, and the centre too.", "The shares of the highest filled and the lowest empty state are means over any states that are degenerate with them. Those within 0.3 eV can differ, since a flatter band nearby can outweigh that state.", "The rest of the states lies in shells that aren't named, such as most elements' outer s, or in no orbital, as between the atoms.", "These states are calculated without spin–orbit coupling, which would split Sn 5p.", "The remaining notes are on the crystal's structure and ground state.", "In a crystal of molecules, the gap in r²SCAN+rVV10 was typically 35 to 45% narrower than by G₀W₀ in our tests."], "structure": {"cell": {"a": 9.62, "b": 6.519, "c": 9.727, "beta": 102.24}, "sites": [["Sn", "4e", 0.2479, 0.0807, 0.3733], ["Cl", "4e", 0.058, 0.077, 0.1842], ["Cl", "4e", 0.1878, 0.5871, 0.0601], ["Cl", "4e", 0.3128, 0.0873, 0.9346], ["Cl", "4e", 0.436, 0.5861, 0.8104]], "relaxed_in": "r²SCAN+rVV10", "starting_structure": "a calculated one from the Materials Project"}, "values": {"filled_shells": {"Sn 5s": {"electrons_per_atom": 1.0, "centre_eV": -7.8, "lower_mark_eV": -14.4, "upper_mark_eV": -5.6}, "Sn 5p": {"electrons_per_atom": 1.7, "centre_eV": null, "lower_mark_eV": null, "upper_mark_eV": -2.0}, "Cl 3p": {"electrons_per_atom": 5.4, "centre_eV": -1.15, "lower_mark_eV": -3.2, "upper_mark_eV": -0.2}}, "shares_within_0.3_eV_of_the_valence_band_top_percent": {"Cl 3p": 99, "the rest": 1}, "shares_within_0.3_eV_of_the_conduction_band_bottom_percent": {"Cl 3p": 46, "Sn 5s": 46, "Sn 5p": 1, "the rest": 7}, "shares_of_the_highest_filled_state_percent": {"Cl 3p": 99, "Sn 5p": 1, "the rest": 1}, "shares_of_the_lowest_empty_state_percent": {"Sn 5s": 47, "Cl 3p": 44, "the rest": 8}}, "ground_state": {"method": "r²SCAN+rVV10", "program": "our DFT code", "energy_above_hull_meV_per_atom": 0, "magnetic_order": "none"}, "notes_on_the_results": {"notes": ["Part of Sn 5p lies far down, among the s bands, which pull its lower mark down to −13.6 eV, and can pull its centre too, which comes out at −6.00 eV, so neither is given as a value."]}, "run_times": {"this_property": ["Our DFT code, r²SCAN+rVV10 single point with density of states (20 atoms, 36 k-points, 324-point k-mesh for the density of states): 34 s on 16 vCPUs (AMD EPYC)."]}}